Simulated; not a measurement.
{"formula": "Y2NiSb2", "space_group": "P6_3/mmc", "property": "Mössbauer parameters", "of": {"nucleus": "121Sb"}, "method": {"name": "r²SCAN", "program": "dft", "known_error": "In our tests its isomer shifts missed 16 measured ones by 0.5 mm/s on average, and its quadrupole couplings missed 83 measured ones of various elements, three of them Sb's, by 10% in the median."}, "notes": ["The parameters are for atoms at rest. Velocities are for the γ ray of 37.13 keV. The coupling is eQVzz, for the ground level's tabulated quadrupole moment Q of −543 mb (Stone, IAEA, INDC(NDS)-0833, 2021). A site's number counts its element's sites in the structure's order.", "The isomer shift is against InSb, from the density at the nucleus by a straight line that is fitted to the measured shifts of 16 sites. In our tests that line put InSb itself at +0.47 mm/s, and not at zero. How well it ranks similar crystals hasn't been tested.", "Spin–orbit coupling is left out, which can move the gradients at and beside Sb. In our tests it moved some heavy elements' by next to nothing, and Bi's in Bi₂Se₃ by over half."], "structure": {"cell": {"a": 4.35, "c": 14.927}, "sites": [["Y", "4f", "1/3", "2/3", 0.6201], ["Ni", "2b", 0, 0, 0.25], ["Sb", "2a", 0, 0, 0], ["Sb", "2c", "1/3", "2/3", 0.25]], "relaxed_in": "r²SCAN", "starting_structure": "a calculated one from the Alexandria database"}, "values": {"sites": {"Sb1": {"isomer_shift_mm_per_s": 1.36, "quadrupole_coupling_mm_per_s": -2.39, "Vzz_1e21_V_per_m2": 5.45, "asymmetry": 0, "Vzz_axis": "along c"}, "Sb2": {"isomer_shift_mm_per_s": 2.65, "quadrupole_coupling_mm_per_s": 2.55, "Vzz_1e21_V_per_m2": -5.82, "asymmetry": 0, "Vzz_axis": "along c"}}, "mean_isomer_shift_mm_per_s": 2.01}, "ground_state": {"method": "r²SCAN", "program": "dft", "energy_above_hull_meV_per_atom": 60, "magnetic_order": "none"}, "notes_on_the_results": {"notes": ["By Löwdin's projections, Sb1's valence shell holds 1.53 s and 4.01 p electrons, of which the p orbital along the axis of Vzz holds 1.31 electrons, and the two across it 1.35 each on average; Sb2's valence shell holds 1.49 s and 3.99 p electrons, of which the p orbital along the axis of Vzz holds 1.40 electrons, and the two across it 1.30 each on average. These counts move charge from anions to cations, so they compare only between sites with like neighbours, and to about 0.03 electron. In our tests an imbalance of under 0.2 electron followed the gradient poorly. In a few test crystals an s electron was worth about −19 mm/s of shift, and a p electron +1."]}, "run_times": {"this_property": ["r²SCAN single point with electric field gradients, 2 runs (10 atoms): 10 s (1,125 k-points) and 19 s (2,166 k-points) on 16 vCPUs (AMD EPYC).", "r²SCAN single point (10 atoms, 576 k-points): 37 s on 4 vCPUs (AMD EPYC).", "Together these used 10 vCPU-minutes."]}}